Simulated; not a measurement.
{"formula": "Cu2FeSn3S8", "space_group": "R-3m", "property": "Bader charges", "method": {"name": "r²SCAN, with Bader's analysis of the density", "program": "our DFT code", "known_error": "In our tests on over 100 crystals, our DFT code's and VASP's mean charges of an element differed by 0.01 e in the median, and by about 0.3 e at most, in perchlorates, where our DFT code's match a calculation with all the electrons."}, "notes": ["A Bader charge is not an oxidation state: in a salt it's usually smaller, and in an alloy it also counts how the atoms share the space.", "Our own script averages the atoms' charges, and gives any maximum of the density on a bond between two like atoms of a non-metal or metalloid to those atoms.", "Electrons between the atoms, as in an electride, count as an atom's unless the density has a maximum there.", "The values leave out spin–orbit coupling.", "The remaining notes are on the crystal's structure and ground state.", "A non-collinear magnetic order, of which none was calculated, may be lower.", "r²SCAN can give a metal moments that are too large, or that the real one lacks, and can choose the wrong order."], "caution": "The crystal's structure or ground state is in some doubt; see the notes after the results.", "structure": {"cell": {"a": 7.367, "c": 17.865}, "sites": [["Cu", "6c", 0, 0, 0.3855], ["Fe", "3a", 0, 0, 0], ["Sn", "9d", 0.5, 0, 0.5], ["S", "6c", 0, 0, 0.2515], ["S", "18h", 0.1584, 0.8416, 0.0823]], "relaxed_in": "r²SCAN", "starting_structure": "a calculated one from the Materials Project"}, "values": {"mean_charges_e": {"Cu": 0.6, "Fe": 1.18, "Sn": 1.64, "S": -0.91}, "mean_basin_volumes_Å3": {"Cu": 14.6, "Fe": 10.8, "Sn": 14.8, "S": 24.5}}, "ground_state": {"method": "r²SCAN", "program": "our DFT code", "energy_above_hull_meV_per_atom": 6, "magnetic_order": "antiferromagnetic"}, "notes_on_the_results": {"notes": ["The remaining notes are on the crystal's structure and ground state.", "In its magnetic order, a distortion shifts atoms by up to 0.02 Å, which is averaged out in the structure that is given.", "The ground state's bands, in r²SCAN, touch or overlap only slightly, and that functional can close a real gap."]}, "run_times": {"this_property": ["Our DFT code, r²SCAN single point with Bader charges (28 atoms, 160 k-points, spin-polarised): 2.7 min on 16 vCPUs (Intel Xeon)."]}}